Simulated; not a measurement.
{"formula": "CoO", "space_group": "R-3m", "property": "the optical frequencies, with the atoms that move in each", "method": {"name": "lattice dynamics at Γ, starting from the crystal as relaxed in BLYP", "program": "our DFT code", "run_in": "BLYP", "as_run": ["Our DFT code calculated the vibrations at Γ by perturbation theory in BLYP, for the relaxed crystal, in its magnetic order."], "in_general": "The harmonic frequencies at the zone centre of the primitive cell are calculated in the ground state's own method and magnetic order, for a metal or an insulator. They leave out the longitudinal shift, anharmonicity and the rest of the zone, so they can't show that a crystal is stable. Against 15 or more crystals' measurements, r²SCAN's and HSE06's highest frequency was typically 2 or 3% off, more if soft. Our DFT code gives the force constants, or VASP the forces on displaced atoms, from which our own scripts take them. The scripts impose the crystal's symmetry and the acoustic sum rule, and find the modes.", "caveats": ["The ground state's runs didn't search the filling of the open d or f shell, so a state of lower energy, perhaps with a gap, may have been missed."]}, "notes": ["Our DFT code calculated the vibrations at Γ by perturbation theory in BLYP, for the relaxed crystal, in its magnetic order."], "structure": {"cell": {"a": 2.904, "c": 7.967}, "sites": [["Co", "3a", 0, 0, 0], ["O", "3b", 0, 0, 0.5]], "relaxed_in": "BLYP", "starting_structure": "a measured one from the Crystallography Open Database"}, "values": {"lowest_optical_vibration_at_Γ_in_cm⁻¹": 312, "highest_vibration_at_Γ_without_the_longitudinal_shift_in_cm⁻¹": 324}, "notes_on_the_results": {"notes": ["Optical vibrations at Γ in cm⁻¹, each with the element that has the largest share of its kinetic energy: 312 (×2, 79% O), 324 (79% O).", "Each element's frequency in cm⁻¹, if one of its atoms moved in every primitive cell, all in step, with the other atoms held, as a root mean square over sites and directions: Co 146 and O 280. That leaves out the forces between an atom and its own copies, the nearest 2.9 Å away, so an atom that moved alone could be far faster. The root mean square of all the frequencies at Γ, with the three acoustic ones as zero, is 223 cm⁻¹."]}, "run_times": {"this_calculation": ["Our DFT code, BLYP DFPT Γ-point phonons with their ground state (4 atoms, 6,125 k-points, spin-polarised): 54 min on 16 vCPUs (Intel Xeon)."]}}